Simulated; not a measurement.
{"material": "amorphous Ge₇Se₆₂Te₃₁", "nominal_atomic_percent": {"Ge": 7.0, "Se": 62.0, "Te": 31.0}, "how_its_cells_were_made": "A learned potential (a NEP) cooled 6 melts of about 100 atoms (starting temperature 1200 K) at 0.7 K/ps, under 0.3 GPa, and another, PET-MAD, annealed them. VASP, in r²SCAN+rVV10 without spin, then relaxed each glass's atoms and volume at 0 K. The melts were cooled under a load, which was chosen to bring six trial glasses near their measured densities. So fast a quench leaves more disorder than a real glass has, and the composition may really crystallise or unmix.", "cell": "Number 2 of 6. One cell's values scatter about the glass's.", "atoms_in_the_cell": {"Ge": 7, "Se": 62, "Te": 31}, "structure": {"method": "A learned potential's quench, last relaxed in r²SCAN+rVV10 by our DFT code.", "cubic_cell_side_angstrom": 14.77, "positions_angstrom": {"Ge": [[11.41, 8.08, 4.83], [4.58, 1.08, 4.72], [10.48, 7.38, 1.91], [3.38, 12.7, 10.87], [13.46, 8.05, 14.31], [5.8, 10.59, 3.9], [3.27, 13.02, 4.77]], "Se": [[4.53, 11.07, 12.15], [10.95, 11.84, 7.7], [6.55, 10.41, 6.08], [3.21, 0.86, 8.42], [13.03, 12.84, 7.89], [12.91, 2.77, 3.25], [12.23, 13.84, 4.62], [2.16, 10.95, 14.16], [14.61, 8.79, 1.51], [3.4, 5.2, 12.56], [8.26, 10.53, 13.84], [14.41, 8.59, 10.75], [5.12, 6.39, 9.6], [6.6, 1.6, 3.56], [9.61, 8.95, 3.51], [2.7, 5.72, 1.74], [9.53, 14.63, 6.6], [10.23, 13.27, 3.47], [7.66, 10.23, 10.16], [5.67, 11.89, 0.35], [3.45, 10.93, 3.67], [2.03, 8.68, 11.05], [5.04, 8.58, 8.83], [8.91, 13.69, 14.0], [14.51, 13.58, 12.72], [6.06, 8.29, 3.16], [4.92, 0.57, 0.39], [7.7, 2.44, 0.4], [5.18, 13.07, 9.32], [7.67, 8.23, 14.34], [11.28, 9.85, 9.05], [13.1, 5.79, 9.0], [13.5, 9.74, 12.55], [11.15, 8.49, 14.67], [1.33, 12.99, 6.15], [2.93, 6.13, 6.48], [7.74, 14.57, 8.22], [11.23, 13.35, 14.59], [8.97, 5.8, 0.96], [11.71, 6.54, 10.75], [0.49, 5.81, 2.58], [1.3, 12.21, 9.86], [10.17, 4.85, 11.13], [8.77, 14.2, 10.29], [2.8, 0.17, 3.44], [2.3, 3.28, 13.51], [7.96, 5.27, 4.82], [6.97, 3.96, 11.49], [2.86, 14.71, 12.05], [3.75, 3.21, 5.43], [13.11, 2.46, 6.99], [12.13, 6.4, 3.3], [11.46, 2.53, 0.19], [14.21, 5.97, 13.53], [11.01, 3.31, 7.52], [5.25, 13.83, 5.84], [3.83, 13.29, 0.64], [0.4, 5.33, 10.12], [10.65, 6.83, 6.71], [12.99, 9.79, 5.42], [12.75, 14.61, 9.43], [0.43, 12.41, 2.69]], "Te": [[1.68, 10.96, 7.66], [9.77, 3.42, 1.73], [14.35, 1.1, 13.95], [1.81, 2.31, 6.84], [14.12, 3.97, 5.18], [13.24, 2.48, 11.9], [6.25, 4.13, 3.32], [0.64, 2.8, 10.2], [12.24, 13.37, 11.59], [6.86, 5.64, 7.2], [5.73, 5.11, 13.43], [0.77, 7.11, 7.31], [13.71, 4.51, 0.89], [0.46, 8.71, 5.01], [9.68, 10.16, 11.72], [13.79, 0.22, 3.02], [7.05, 12.33, 2.46], [10.92, 11.63, 1.66], [6.9, 2.69, 7.85], [4.73, 2.5, 9.62], [9.34, 8.66, 7.91], [4.67, 8.15, 6.3], [5.25, 0.68, 12.57], [8.68, 1.31, 13.15], [14.55, 11.24, 0.63], [6.72, 12.46, 11.3], [2.23, 8.48, 13.54], [7.91, 6.05, 10.3], [3.18, 3.3, 1.15], [5.41, 8.17, 0.71], [9.49, 2.25, 5.78]]}}, "density": {"method": "The volume that VASP's r²SCAN+rVV10 gave after the learned potential's quench.", "known_error": "It was about 4% under the measured density in 32 chalcogenide glasses and films.", "g_per_cm3": 4.82}, "thermal_conductivity": {"method": "Calculated by the harmonic theory of Allen and Feldman, in r²SCAN+rVV10 without spin, by our plane-wave PAW DFT code. That relaxed the cell's atoms again at its volume, to 0.003 eV/Å, and found its force constants by perturbation theory, at 300 eV and Γ. They were interpolated to 4×4×4 wavevectors. The long-ranged forces of the Born charges are left out in this cell, where the filled and empty levels at that k-point, which may be a defect's, lie within 0.5 eV, and the levels there are smeared by 0.05 eV. A mode's diffusivity sums its couplings to the others by the heat flux, and we gave that sum's delta function a Gaussian's standard deviation of 0.31 meV, which is four spacings of the lower half of the modes. The modes have Bose–Einstein statistics, and the structure is frozen at every temperature. Anharmonicity, the long free paths of sound waves, any electrons' heat and a film's interfaces are left out.", "known_error": "It usually reads low, and it failed its check on changes. For about 35 chalcogenide glasses and films at room temperature, it gave a median of about 0.75 of the measured value, and 0.6 to 1.15 for eight in ten. Most bulk selenides read about 0.7, as did Ge₂Sb₂Te₅, the best-measured film, while one laboratory's films and two Te-rich glasses mostly read high. It followed the changes among bulk Ge–Ga–Se glasses, but among like tellurides it did worse than assuming none. Other temperatures are unchecked, and many such glasses soften or crystallise below 600 K.", "at_300_k_w_per_m_k": 0.132, "along_x_y_and_z_at_300_k_w_per_m_k": [0.134, 0.122, 0.141], "by_temperature_w_per_m_k": {"100 K": 0.125, "150 K": 0.129, "200 K": 0.131, "250 K": 0.132, "300 K": 0.132, "400 K": 0.133, "500 K": 0.133, "600 K": 0.133}}, "run_times": ["r²SCAN+rVV10 relaxation, perturbation theory and Allen–Feldman sums in our DFT code (100 atoms): 2,852 s on 16 vCPUs (AMD EPYC)."]}